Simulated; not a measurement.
{"formula": "NbVCAs", "space_group": "P-3m1", "property": "optical response and colour of a metal", "method": {"name": "r²SCAN", "program": "dft", "known_error": "In our tests on 21 metals, its reflectance near 633 nm missed the measured one by 4 percentage points in the median, but by 19 to 28 in copper, TiN and AuAl₂, and in an earlier test by 38 in VN."}, "notes": ["The spectrum is that of independent particles, without local fields or spin–orbit coupling. The free electrons' damping isn't calculated, but taken as 0.1 eV. The transitions between bands are smeared by 0.1 eV, and their lifetimes, which would smooth peaks and dips, are left out.", "A reflectance is a flat surface's at normal incidence, and the colour is that of its mirror reflection in daylight. They and ε are means over polarisations. The film is free-standing and has that mean ε, and the sunlight is AM1.5G. The sphere is far smaller than the wavelength, and a value for a range is a mean over photon energy. The dip is the lowest clear local minimum from 390 to 750 nm, and its place is only rough.", "The lowest plasmon is taken as the first energy at which ε₁ rises through zero with an ε₂ under 2, or under 5 if that zero is sharp. The strongest peak of energy loss can lie far higher. Over 8 eV ε₁ often grazes zero, so the plasmon can be many eV wide, and another zero could have counted. Its energy hasn't been tested against measurement."], "structure": {"cell": {"a": 3.234, "c": 11.564}, "sites": [["Nb", "2d", "1/3", "2/3", 0.1008], ["V", "2d", "1/3", "2/3", 0.4147], ["C", "1a", 0, 0, 0], ["C", "1b", 0, 0, 0.5], ["As", "2d", "1/3", "2/3", 0.7346]], "relaxed_in": "r²SCAN", "starting_structure": "a calculated one from the Open Quantum Materials Database"}, "values": {"unscreened_plasma_energy_of_free_electrons_eV": 4.35, "least_unscreened_plasma_energy_over_polarisations_eV": 4.11, "polarisation_of_plasmon_and_onset": "along c", "lowest_plasmon_eV": 21.14, "interband_onset_eV": null, "reflectance_percent": {"450 nm": 45, "550 nm": 51, "633 nm": 56, "650 nm": 57}, "permittivity_at_633_nm": {"ε1": -1.8, "ε2": 21}, "dip_in_reflectance": {"wavelength_nm": 440, "reflectance_percent": 43}, "interband_ε2": {"0.5 eV": 36, "0.75 eV": 44, "1 eV": 49, "1.25 eV": 34, "1.5 eV": 28, "2 eV": 20, "3 eV": 14, "5 eV": 11}, "plasmonic_quality_−ε1/ε2_at_633_nm": 0.08, "colour_CIELAB": {"L*": 77, "a*": 1, "b*": 7, "C*": 7}, "sunlight_absorbed_by_an_opaque_piece_percent": 43, "daylight_through_a_10_nm_film_percent": 24, "width_of_hyperbolic_range_eV": 0.0, "absorption_of_a_small_sphere_in_water_um2_per_um3": {"400 to 700 nm": 14, "700 to 1350 nm": 4.5}, "mean_interband_ε2_from_800_to_2500_nm": 39}, "ground_state": {"method": "r²SCAN", "program": "dft", "energy_above_hull_meV_per_atom": 52, "magnetic_order": "none"}, "notes_on_the_results": {"notes": ["The free electrons' plasma energy is 4.35 eV (4.1 across c and 4.8 along c). The plasmon is given for light polarised along c, where the crystal conducts best. That polarisation's ε₁ first rises through zero at 0.73 eV, but with an ε₂ of 41 that is too damped to count as a plasmon. The lowest zero that is sharp, or has little loss, is the plasmon at 21.14 eV.", "Up to 8 eV, the mean ε₂ of the transitions between bands has local peaks of 50 at 0.9 eV and 17 at 3.7 eV. For light polarised along c, the ε₂ of the transitions between bands is already over 1 at 0.3 eV, the lowest energy that is looked at, so no onset is given. A clear window, in which it stays under 1 just above the plasmon, is looked for only where the plasmon lies under 5 eV.", "At 633 nm, by axis, ε is 0.68 + 20i across c and −6.6 + 24i along c. Depending on the polarisation, it reflects 53% across c and 62% along c, a contrast of 9 points.", "The absorption of a small sphere of it in water has no strong, clear peak between 0.5 and 5 eV, but rises to 46 μm² per μm³ by 5 eV. The sphere's plasmon needs ε₁ near −3.5 and a small ε₂.", "From 1.27 eV to 3.50 eV, ε₁ is negative for one polarisation and positive for another, and that is the widest of several such stretches. But to count as hyperbolic it has to be larger in size than ε₂ in both, and no such range is 0.05 eV wide. Within that stretch it comes nearest at 2.68 eV, where ε is 4.3 + 13i across c and −4.3 + 16i along c."]}, "run_times": {"this_property": ["r²SCAN single point with independent-particle optics (8 atoms, 676 k-points, 101 bands, k·p interpolation between the k-points): 86 s on 4 vCPUs (Intel Xeon)."]}}